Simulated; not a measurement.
{"title": "Surface group's replacement, on α-cristobalite SiO₂(101) with 4.9 single silanols per nm²: MeOH replaces a surface OH with OMe, releasing H₂O", "sort": "surface group's replacement", "process": "Steps of this sort occur in a surface's treatment before or during atomic layer deposition. These molecules and this surface are one of many combinations that were calculated for comparison, and need not be a working process.", "equation": "OH* + MeOH → OMe* + H₂O", "notation": "A star marks what is bound to the surface.", "surface": "α-cristobalite SiO₂(101) with 4.9 single silanols per nm²", "molecules": ["MeOH, methanol", "H₂O, water"], "series": [{"series": "on several surfaces: MeOH replaces a surface OH with OMe, releasing H₂O", "what_changes": "the surface", "here": "α-cristobalite SiO₂(101) with 4.9 single silanols per nm²"}, {"series": "on α-cristobalite SiO₂(101) with 4.9 single silanols per nm²: HY replaces a surface OH with Y, releasing H₂O", "what_changes": "the molecule HY", "here": "MeOH"}], "method": {"slab": "The slab was cut from the bulk crystal, with two sheets of tetrahedra. Its lowest layers are held at the bulk's places, and their cut bonds are capped with H. Its top was annealed with the learned potential PET-MAD-S 1.6, and r²SCAN+rVV10 then chose among several forms. The cell has r²SCAN+rVV10's own lattice constants. For this record DFT relaxed all but the 40 held atoms of the slab's 112 (Si₃₂H₁₆O₆₄), in a periodic cell of 12.86 by 12.86 Å at 99° (1.63 nm²) that is 25 Å high. Any DFT that went into making the slab beforehand, as for its lattice constants, was done in our DFT code, another plane-wave PAW code.", "dft": "Plane-wave PAW DFT in VASP 6.6.1, with a cutoff of 500 eV, the Γ point alone, Gaussian smearing of 0.01 eV and a dipole correction. Each gas is one molecule in a box, at the same cutoff. The PAW datasets are VASP's C_GW_new, H_GW, O_GW_new and Si, whose projectors are applied in real space on slabs. Structures were converged on r²SCAN+rVV10's own forces, to 0.03 eV/Å unless a doubt says otherwise, by our optimiser, in which a learned potential only chooses the next point. Each energy is then a single point from a fresh start, with its total moment held at a whole number. Where a closed shell on a slab had orbitals that polarise easily, or a narrow gap, a start with opposed moments was tried too, and a triplet if that won, if the gap was narrow or, in r²SCAN+rVV10, if one atom had filled and empty levels close together. A molecule with a small gap was tried at other total moments. Other methods began from r²SCAN+rVV10's moments, and on a slab kept an open shell's total. The lowest state is given, and that search can miss a lower one. The values in HSE06-D3(BJ), rev-vdW-DF2 and RPBE are such single points on r²SCAN+rVV10's structures, and not those methods' own minima or saddles. RPBE has no dispersion term, so can put a state that dispersion binds, as it does a large adsorbed molecule, far too high. Short launches in RPBE start each run, seed its spins, and print the charges of r²SCAN+rVV10's orbitals, which they then hold still. Their energies and forces, of which VASP can warn, aren't used.", "search": "Paths were searched with the potential PET-MAD (PET-MAD-S 1.6, learned from r²SCAN without spin), with D3(BJ) added. From 4 choices of reacting atoms it relaxed 220 poses with the bonds half made, tried to climb from 32 of them to saddles, and drove the bonds from 20 other starts, and found 48 paths, repeats included. The choices were of these sorts: in place of an OH bonded to one Si, with the molecule's hydrogen going straight to the OH; in place of an OH bonded to one Si, with the molecule's proton passed on by an OH bonded to one Si. A second learned potential made 165 further searches for saddles and relaxed 200 poses of the adsorbed gas. 8 of the lowest paths were then tried in DFT. The record gives one that runs downhill from the gas if there is one, and otherwise the lowest, preferring those without side reactions. Each saddle has a negative curvature in DFT, and was followed down on both sides. A lower path, or another reaction altogether, may exist. Any barrier between the gas and the path's start wasn't searched for in DFT.", "clusters": "A value “on a cluster” is the slab's in HSE06-D3(BJ), plus the named method's less HSE06-D3(BJ)'s on CH8O5Si, which is cut from each structure around the reacting atoms, with H on its 3 cut bonds. A gas is its own cluster. Those runs are PySCF's, all-electron and scalar-relativistic (X2C), with density fitting and no counterpoise correction. The functionals are in x2c-TZVPPall with added diffuse functions, and the VV10 and rVV10 terms are evaluated on densities that were converged without them. CCSD(T) is on restricted Hartree–Fock orbitals in x2c-TZVPPall, with a frozen core, and without the empty natural orbitals that MP2 and HSE06 hardly fill. MP2 adds those orbitals and the step to x2c-QZVPPall with diffuse functions, without extrapolating. Whatever the cluster leaves out, such as most of a molecule's binding by dispersion, stays the hybrid's. As a test of the cut, the change from r²SCAN+rVV10 to HSE06-D3(BJ) in the barrier differs by 0.05 eV between cluster and slab, or 3% of that value. In six other cases, ωB97M-V's values on a cluster lay a mean 0.07 eV (6%) from its values on the whole slab in our DFT code, mostly binding more, and 0.19 eV (25%) for one adsorption.", "zero_point_terms": "They are harmonic, from the vibrations of 12 atoms at and around the reacting bonds, with all the others held. Each is for r²SCAN+rVV10's own states, and needn't suit a method whose value is between others. DFT's are from central differences of 0.03 Å, which soften the turning of an X–H, so that a free H₂'s or HF's reads up to about 200i cm⁻¹. "}, "known_errors": ["This sort of step hasn't been checked against measurements. Where 17 of our saddles' energies from the gas were set against experiments, mostly for small molecules on silicon and metals, r²SCAN+rVV10 was off by 0.38 eV on average (70% of their mean size), and too low in 16. On the same structures the error was 0.30 eV (55%) in rev-vdW-DF2, 0.28 eV (51%) in RPBE. These checks, and any counts of repeated searches, are from calculations in our DFT code, another code. On our DFT code's structures for 81 cases, VASP's barriers and energies differed from that code's by a mean 0.016 eV in r²SCAN+rVV10 (1.4% of their mean size), by 0.009 eV or less in HSE06-D3(BJ) and RPBE (under 1%), and by 0.031 eV in rev-vdW-DF2 (3%). In the 38 quickest of 64 cases that were repeated whole, r²SCAN+rVV10's values differed by a median 0.013 eV (1%). But three of those searches ended with another path or site, and had values up to fourfold, or 1.5 eV, apart.", "In 97 random steps of this kind, searched with one potential, a second search with twice the tries found a path more than 0.1 eV lower, or one with no barrier, in 16, where barriers averaged 0.9 eV. Three slower ones hadn't ended, and neither search can find a mechanism that wasn't among its routes.", "In our DFT code, a finer k-mesh moved barriers and reaction energies by under 0.01 eV on average (under 1%), and by 0.17 eV at most.", "Energies are electronic ones, extrapolated to no smearing, with no zero-point, thermal or entropy terms and no spin–orbit coupling. They hold for this slab and coverage, and the slab's size wasn't varied for this case."], "reacting_bonds": {"site_and_mechanism": "in place of an OH bonded to one Si, with the molecule's hydrogen going straight to the OH", "bonds_to_form": ["H118–O105", "Si81–O114"], "bonds_to_break": ["O114–H118", "Si81–O105"]}, "outcome": "One saddle was found on the path.", "values": [{"quantity": "barrier", "definition": "The energy of the saddle less that of the adsorbed complex. The path itself starts 0.14 eV above the latter, and no barrier between those two was calculated.", "eV": {"r²SCAN+rVV10": 1.5, "CCSD(T) on a cluster": 1.69, "HSE06-D3(BJ)": 1.57, "rev-vdW-DF2": 1.43, "RPBE": 1.8, "ωB97M-V on a cluster": 1.59}, "agreement": "The slab's 3 methods with dispersion span 0.14 eV, or 9% of r²SCAN+rVV10's value.", "zero_point_term_to_add_eV": {"r²SCAN+rVV10": -0.09}}, {"quantity": "saddle's energy from the gas", "definition": "The energy of the saddle less that of the reactants apart. It's negative where the saddle lies below the gas's level.", "eV": {"r²SCAN+rVV10": 0.67, "CCSD(T) on a cluster": 0.89, "HSE06-D3(BJ)": 0.77, "rev-vdW-DF2": 0.65, "RPBE": 1.39, "ωB97M-V on a cluster": 0.79}, "agreement": "The slab's 3 methods with dispersion agree on the sign, and span 0.12 eV, or 18% of r²SCAN+rVV10's value. RPBE, without dispersion, has the same sign as r²SCAN+rVV10.", "zero_point_term_to_add_eV": {"r²SCAN+rVV10": -0.02}}, {"quantity": "reverse barrier", "definition": "The energy of the saddle less that of the path's end.", "eV": {"r²SCAN+rVV10": 1.41, "CCSD(T) on a cluster": 1.63, "HSE06-D3(BJ)": 1.49, "rev-vdW-DF2": 1.34, "RPBE": 1.67, "ωB97M-V on a cluster": 1.51}, "agreement": "The slab's 3 methods with dispersion span 0.15 eV, or 11% of r²SCAN+rVV10's value.", "zero_point_term_to_add_eV": {"r²SCAN+rVV10": -0.1}}, {"quantity": "adsorption energy", "definition": "The energy of the adsorbed complex less that of the reactants apart. It's negative where the gas binds, before it reacts. Only places near the reacting sites were searched.", "eV": {"r²SCAN+rVV10": -0.83, "CCSD(T) on a cluster": -0.8, "HSE06-D3(BJ)": -0.8, "rev-vdW-DF2": -0.78, "RPBE": -0.41, "ωB97M-V on a cluster": -0.8}, "agreement": "The slab's 3 methods with dispersion agree on the sign, and span 0.05 eV, or 6% of r²SCAN+rVV10's value. RPBE, without dispersion, has the same sign as r²SCAN+rVV10.", "zero_point_term_to_add_eV": {"r²SCAN+rVV10": 0.07}}, {"quantity": "reaction energy", "definition": "The energy of the products apart less that of the reactants apart. It's negative where the step releases energy. The surface after was relaxed from this path's end, and may not be in its lowest form.", "eV": {"r²SCAN+rVV10": 0.05, "CCSD(T) on a cluster": -0.01, "HSE06-D3(BJ)": 0.02, "rev-vdW-DF2": 0.03, "RPBE": 0.09, "ωB97M-V on a cluster": 0.0}, "agreement": "The slab's 3 methods with dispersion agree on the sign, and span 0.03 eV. RPBE, without dispersion, has the same sign as r²SCAN+rVV10.", "zero_point_term_to_add_eV": {"r²SCAN+rVV10": -0.05}}, {"quantity": "reaction energy to the lowest product found", "definition": "The same equation's energy, to the lowest product of a separate search over sites and conformers, which a learned potential proposed and DFT relaxed. No path to that product was calculated. This case's series take this value. Its route or site, before it relaxed: in place of an OH bonded to one Si, with the molecule's proton passed on by an OH bonded to one Si. In it Si74 is bonded to O50, O67, O69 and O114; O105 is bonded to H118 and Si81; O114 is bonded to C113 and Si74; H118 is bonded to O105.", "eV": {"r²SCAN+rVV10": -0.04, "HSE06-D3(BJ)": -0.06, "rev-vdW-DF2": -0.06, "RPBE": 0.05}, "agreement": "The slab's 3 methods with dispersion agree on the sign, and span 0.02 eV. RPBE, without dispersion, has the opposite sign to r²SCAN+rVV10."}, {"quantity": "reaction energy before anything leaves", "definition": "The energy of the path's end less that of the reactants apart.", "eV": {"r²SCAN+rVV10": -0.74, "CCSD(T) on a cluster": -0.74, "HSE06-D3(BJ)": -0.71, "rev-vdW-DF2": -0.69, "RPBE": -0.27, "ωB97M-V on a cluster": -0.72}, "agreement": "The slab's 3 methods with dispersion agree on the sign, and span 0.05 eV, or 7% of r²SCAN+rVV10's value. RPBE, without dispersion, has the same sign as r²SCAN+rVV10.", "zero_point_term_to_add_eV": {"r²SCAN+rVV10": 0.07}}, {"quantity": "desorption energy of what leaves", "definition": "The energy of the products apart less that of the path's end. It includes the surface's relaxation afterwards, and no barrier to it was searched for.", "eV": {"r²SCAN+rVV10": 0.79, "CCSD(T) on a cluster": 0.73, "HSE06-D3(BJ)": 0.73, "rev-vdW-DF2": 0.72, "RPBE": 0.36, "ωB97M-V on a cluster": 0.73}, "agreement": "The slab's 3 methods with dispersion agree on the sign, and span 0.07 eV, or 9% of r²SCAN+rVV10's value. RPBE, without dispersion, has the same sign as r²SCAN+rVV10.", "zero_point_term_to_add_eV": {"r²SCAN+rVV10": -0.12}}], "rate_constants": {"about": "log₁₀ of rates in s⁻¹ over one saddle at one site, by harmonic transition-state theory. Each takes its method's energies, and r²SCAN+rVV10's quantum vibrations of the atoms that the zero-point terms cover, with those under 50 cm⁻¹ raised to that. The spread is that of the methods with dispersion. It isn't the whole error, since tunnelling, other paths, anharmonic motion and the other atoms' entropy are left out. None is given where a barrier is too low for the theory, or from a molecule that the method binds by under 3kT. They haven't been checked against measurements, and aren't rates of growth or etching.", "tables": [{"of": "From the gas over the saddle. It's for a free site and an ideal gas at 1 Torr, and holds while adsorbed molecules mostly desorb again. None is given where they would mostly fill the site.", "rates": [{"celsius": 100, "log10_per_second": {"r²SCAN+rVV10": -7.7, "CCSD(T) on a cluster": -10.6, "HSE06-D3(BJ)": -9.0, "rev-vdW-DF2": -7.4, "RPBE": -17.4, "ωB97M-V on a cluster": -9.2}, "spread_in_decades": 3.2}, {"celsius": 200, "log10_per_second": {"r²SCAN+rVV10": -5.8, "CCSD(T) on a cluster": -8.1, "HSE06-D3(BJ)": -6.9, "rev-vdW-DF2": -5.6, "RPBE": -13.5, "ωB97M-V on a cluster": -7.0}, "spread_in_decades": 2.5}, {"celsius": 300, "log10_per_second": {"r²SCAN+rVV10": -4.6, "CCSD(T) on a cluster": -6.5, "HSE06-D3(BJ)": -5.5, "rev-vdW-DF2": -4.4, "RPBE": -10.9, "ωB97M-V on a cluster": -5.6}, "spread_in_decades": 2.1}, {"celsius": 400, "log10_per_second": {"r²SCAN+rVV10": -3.7, "CCSD(T) on a cluster": -5.3, "HSE06-D3(BJ)": -4.4, "rev-vdW-DF2": -3.5, "RPBE": -9.1, "ωB97M-V on a cluster": -4.6}, "spread_in_decades": 1.8}]}, {"of": "From the adsorbed complex over the saddle. The molecule can desorb instead, so this doesn't rank gases by how readily they react.", "rates": [{"celsius": 100, "log10_per_second": {"r²SCAN+rVV10": -6.8, "CCSD(T) on a cluster": -9.3, "HSE06-D3(BJ)": -7.7, "rev-vdW-DF2": -5.9, "RPBE": -10.8, "ωB97M-V on a cluster": -8.0}, "spread_in_decades": 3.4}, {"celsius": 200, "log10_per_second": {"r²SCAN+rVV10": -2.8, "CCSD(T) on a cluster": -4.8, "HSE06-D3(BJ)": -3.6, "rev-vdW-DF2": -2.1, "RPBE": -6.0, "ωB97M-V on a cluster": -3.7}, "spread_in_decades": 2.7}, {"celsius": 300, "log10_per_second": {"r²SCAN+rVV10": -0.3, "CCSD(T) on a cluster": -1.9, "HSE06-D3(BJ)": -0.8, "rev-vdW-DF2": 0.4, "RPBE": -2.9, "ωB97M-V on a cluster": -1.0}, "spread_in_decades": 2.3}, {"celsius": 400, "log10_per_second": {"r²SCAN+rVV10": 1.6, "CCSD(T) on a cluster": 0.2, "HSE06-D3(BJ)": 1.1, "rev-vdW-DF2": 2.1, "RPBE": -0.6, "ωB97M-V on a cluster": 0.9}, "spread_in_decades": 1.9}]}, {"of": "Backwards from the path's end over the saddle. The molecule can desorb instead, so this doesn't rank gases by how readily they react.", "rates": [{"celsius": 100, "log10_per_second": {"r²SCAN+rVV10": -5.6, "CCSD(T) on a cluster": -8.5, "HSE06-D3(BJ)": -6.5, "rev-vdW-DF2": -4.6, "RPBE": -9.0, "ωB97M-V on a cluster": -6.9}, "spread_in_decades": 3.9}, {"celsius": 200, "log10_per_second": {"r²SCAN+rVV10": -1.9, "CCSD(T) on a cluster": -4.1, "HSE06-D3(BJ)": -2.6, "rev-vdW-DF2": -1.1, "RPBE": -4.5, "ωB97M-V on a cluster": -2.9}, "spread_in_decades": 3.0}, {"celsius": 300, "log10_per_second": {"r²SCAN+rVV10": 0.6, "CCSD(T) on a cluster": -1.3, "HSE06-D3(BJ)": -0.1, "rev-vdW-DF2": 1.2, "RPBE": -1.7, "ωB97M-V on a cluster": -0.3}, "spread_in_decades": 2.5}, {"celsius": 400, "log10_per_second": {"r²SCAN+rVV10": 2.3, "CCSD(T) on a cluster": 0.7, "HSE06-D3(BJ)": 1.7, "rev-vdW-DF2": 2.8, "RPBE": 0.4, "ωB97M-V on a cluster": 1.5}, "spread_in_decades": 2.1}]}]}, "notes": ["HSE06-D3(BJ)'s exact exchange is on VASP's coarser grid (PRECFOCK = Fast). "], "states": {"about": "All of these are r²SCAN+rVV10's, unless a key names another method. An atom's number is its place in the cell, and a bonded neighbour is any atom within about 1.3 times the sum of the covalent radii, which at a saddle can be a mere contact. Energies count from the surface before the step, with any arriving gas far away. An imaginary wavenumber is from DFT's curvature along a direction that the optimiser's model gave, so its size is roughly a lower limit. Stiff vibrations are the harmonic ones above 1300 cm⁻¹, of the atoms around the reacting bonds alone. A slab's gap and edges are those of the whole thin slab at its k-points, surface states and underside included, so they aren't the material's own. Where a molecule has no bound empty level, its LUMO is a state of its box. The dipole is the whole cell's, and is positive where its positive end is on top. Bader's charges are from VASP's smooth valence density, in basins that critic2 found, and in tests lay up to 0.23 e from those of our DFT code (about 6% of Si's, and 10% of H's). ", "in_order": [{"state": "the surface before the step", "is": "a minimum", "lengths_Å": {"Si81–O105": 1.63}, "stiff_vibrations_per_cm": [3772], "bonded_neighbours_Å": {"Si81": "O85 1.62, O78 1.62, O57 1.62, O105 1.63", "O105": "H109 0.96, Si81 1.63"}, "bader_charges_e": {"Si81": 3.24, "O105": -1.47}, "gap_eV": {"r²SCAN+rVV10": 6.71, "HSE06-D3(BJ)": 7.75}, "band_edges_from_the_vacuum_eV": {"r²SCAN+rVV10": {"highest_filled": -8.31, "lowest_empty": -1.59}, "HSE06-D3(BJ)": {"highest_filled": -9.19, "lowest_empty": -1.44}}, "dipole_e_Å": -0.1}, {"state": "the arriving gas", "is": "a molecule of CH₄O", "lengths_Å": {"O114–H118": 0.96}, "stiff_vibrations_per_cm": [1370, 1464, 1486, 1502, 2982, 3036, 3113, 3803], "bonded_neighbours_Å": {"O114": "H118 0.96, C113 1.42", "H118": "O114 0.96"}, "bader_charges_e": {"O114": -1.17, "H118": 0.61}, "homo_lumo_gap_eV": {"r²SCAN+rVV10": 6.37, "HSE06-D3(BJ)": 7.05}}, {"state": "the adsorbed complex", "is": "a minimum off the path, the lowest that was found with the gas whole, which may lie at another site", "energy_eV": -0.83, "lengths_Å": {"O114–H118": 0.98, "O114–H110": 1.74, "O114–H104": 1.78}, "bonded_neighbours_Å": {"H104": "O100 0.98", "H110": "O106 0.98", "O114": "H118 0.98, C113 1.43", "H118": "O114 0.98"}, "bader_charges_e": {"H104": 0.67, "H110": 0.71, "O114": -1.23, "H118": 0.67, "sum over the atoms from the gas": 0.03}, "gap_eV": {"r²SCAN+rVV10": 6.4, "HSE06-D3(BJ)": 7.45}, "dipole_e_Å": 0.22}, {"state": "the path's start", "is": "a minimum", "energy_eV": -0.69, "lengths_Å": {"H118–O105": 2.01, "Si81–O114": 3.66, "O114–H118": 0.97, "Si81–O105": 1.64}}, {"state": "the saddle", "is": "a saddle", "energy_eV": 0.67, "lengths_Å": {"H118–O105": 1.2, "Si81–O114": 1.8, "O114–H118": 1.2, "Si81–O105": 1.89}, "angles_deg": {"O114–H118–O105": 126, "Si81–O105–H118": 79, "H118–O114–Si81": 83, "O105–Si81–O114": 71}, "imaginary_wavenumber_per_cm": 925, "bonded_neighbours_Å": {"Si81": "O78 1.64, O85 1.65, O57 1.67, O114 1.80, O105 1.89", "O105": "H109 0.98, H118 1.20, Si81 1.89", "O114": "H118 1.20, C113 1.43, Si81 1.80", "H118": "O114 1.20, O105 1.20"}, "bader_charges_e": {"Si81": 3.25, "O105": -1.41, "O114": -1.33, "H118": 0.66}, "gap_eV": {"r²SCAN+rVV10": 6.26, "HSE06-D3(BJ)": 7.29}, "dipole_e_Å": 0.25}, {"state": "the path's end", "is": "a minimum", "energy_eV": -0.74, "lengths_Å": {"H118–O105": 0.98, "Si81–O114": 1.63, "O114–H118": 1.76, "Si81–O105": 3.95}, "bonded_neighbours_Å": {"Si81": "O85 1.61, O57 1.61, O78 1.62, O114 1.63", "O105": "H109 0.97, H118 0.98", "O114": "C113 1.44, Si81 1.63", "H118": "O105 0.98"}, "bader_charges_e": {"Si81": 3.24, "O105": -1.31, "O114": -1.39, "H118": 0.67}, "gap_eV": {"r²SCAN+rVV10": 6.35, "HSE06-D3(BJ)": 7.46}, "dipole_e_Å": -0.02}, {"state": "the surface after the step", "is": "a minimum", "lengths_Å": {"Si81–O114": 1.62}, "stiff_vibrations_per_cm": [1476, 1489, 1493, 3004, 3081, 3115], "bonded_neighbours_Å": {"Si81": "O57 1.62, O85 1.62, O114 1.62, O78 1.62", "O114": "C113 1.43, Si81 1.62"}, "bader_charges_e": {"Si81": 3.24, "O114": -1.39}, "gap_eV": {"r²SCAN+rVV10": 6.24, "HSE06-D3(BJ)": 7.27}, "band_edges_from_the_vacuum_eV": {"r²SCAN+rVV10": {"highest_filled": -7.62, "lowest_empty": -1.38}, "HSE06-D3(BJ)": {"highest_filled": -8.51, "lowest_empty": -1.24}}, "dipole_e_Å": 0.1}, {"state": "the leaving gas", "is": "a molecule of H₂O", "lengths_Å": {"H118–O105": 0.96}, "stiff_vibrations_per_cm": [1629, 3779, 3882], "bonded_neighbours_Å": {"O105": "H118 0.96, H109 0.96", "H118": "O105 0.96"}, "bader_charges_e": {"O105": -1.22, "H118": 0.6}, "homo_lumo_gap_eV": {"r²SCAN+rVV10": 7.2, "HSE06-D3(BJ)": 7.95}}]}, "structures": {"about": "Positions in Å of the reacting groups and the atoms that hold them, with the vacuum along +z. The slab is periodic in its plane, so two bonded atoms may be printed a cell apart. The minima and saddles are r²SCAN+rVV10's.", "the path's start": "O57 5.24 11.15 11.63; O78 3.72 13.18 12.38; Si81 5.03 12.31 12.73; O85 6.31 13.28 12.84; O105 4.67 11.65 14.20; H109 5.05 10.80 14.42; C113 4.11 14.91 15.44; O114 3.15 13.85 15.48; H115 3.58 15.83 15.69; H116 4.91 14.74 16.17; H117 4.55 15.02 14.44; H118 3.60 13.03 15.21", "the saddle": "O57 5.29 11.14 11.74; O78 3.65 13.05 12.47; Si81 4.98 12.23 12.97; O85 6.30 13.20 12.78; O105 4.13 10.85 13.93; H109 4.46 9.93 13.91; C113 4.83 13.97 15.24; O114 4.99 12.65 14.71; H115 3.86 14.38 14.95; H116 4.91 13.91 16.33; H117 5.63 14.60 14.85; H118 4.40 11.61 14.82", "the path's end": "O57 5.27 11.12 11.71; O78 3.73 13.10 12.42; Si81 5.10 12.32 12.78; O85 6.33 13.36 12.81; O105 3.12 9.98 15.28; H109 3.29 9.08 14.99; C113 5.27 12.48 15.44; O114 5.00 11.68 14.28; H115 4.68 13.40 15.43; H116 5.00 11.88 16.31; H117 6.33 12.73 15.48; H118 3.85 10.48 14.88"}, "run_times": ["search for the step's paths with the learned potential PET-MAD and D3(BJ) (118 atoms): 4,578 s on 16 vCPUs (AMD EPYC).", "first guesses at the step's saddles with the learned potential PET-MAD and D3(BJ) (118 atoms): 433 s on 16 vCPUs (AMD EPYC).", "searches for saddles and their ends with a learned potential, and not DFT, 3 runs (118 atoms): 30 to 154 s each on one shared H100.", "relaxations with a learned potential, and not DFT, 2 runs (115 to 118 atoms): 36 to 48 s each on one shared H100.", "checks of the proposed structures with the learned potential PET-MAD and D3(BJ), 2 runs (118 atoms): 32 to 250 s each on 8 vCPUs (AMD EPYC, Intel Xeon).", "search for the lowest product with the learned potential PET-MAD and D3(BJ) (118 atoms): 453 s on 16 vCPUs (AMD EPYC).", "single points of a molecule or a capped cluster in HSE06-D3(BJ), ωB97M-V, r²SCAN+rVV10, in a triple-zeta basis, in PySCF, 7 runs (3 to 15 atoms): 10 to 99 s each on 8 vCPUs (Intel Xeon).", "CCSD(T) of a molecule or a capped cluster in a triple-zeta basis, with MP2 in a quadruple-zeta one, in PySCF, 4 runs (3 to 12 atoms): 7 to 113 s each on 8 vCPUs (AMD EPYC, Intel Xeon).", "CCSD(T) of a molecule or a capped cluster in a triple-zeta basis, with MP2 in a quadruple-zeta one, in PySCF, 3 runs (15 atoms): 166 to 259 s each on 16 vCPUs (AMD EPYC)."]}